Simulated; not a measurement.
{"formula": "C6H4KNO3", "space_group": "P2_1/c", "property": "electric field gradients and quadrupole couplings", "method": {"name": "r²SCAN+rVV10", "program": "dft", "known_error": "In our tests on 74 crystals, 83 quadrupole couplings of various elements lay typically 10% from the measured ones, and within 25% four times in five, though small ones can be far off."}, "notes": ["The gradients are for atoms at rest. Vzz is the tensor's principal value of largest size. A coupling is the size of eQVzz/h, for the isotope's tabulated quadrupole moment Q (Stone, IAEA, INDC(NDS)-0833, 2021). A site's number counts its element's sites in the structure's order.", "Our tests had no ²H, and no ¹⁴N in a molecule. Where water or a CH₃, NH₃ or NH₄ group turns, a measured coupling is an average, and can be far smaller.", "The remaining notes are on the crystal's structure and ground state.", "The gap in r²SCAN+rVV10 is typically 20 to 30% too narrow, by our tests."], "caution": "Some of these results are doubtful; see the notes after them.", "values": {"sites": {"K": {"Vzz_1e21_V_per_m2": 1.52, "asymmetry": 0.76, "isotope": "39K", "quadrupole_coupling_size_MHz": 2.22, "highest_NQR_line_MHz": 1.21}, "C1": {"Vzz_1e21_V_per_m2": 2.1, "asymmetry": 0.21}, "C2": {"Vzz_1e21_V_per_m2": 2.96, "asymmetry": 0.45}, "C3": {"Vzz_1e21_V_per_m2": 2.82, "asymmetry": 0.49}, "C4": {"Vzz_1e21_V_per_m2": 3.7, "asymmetry": 0.13}, "C5": {"Vzz_1e21_V_per_m2": 3.31, "asymmetry": 0.54}, "C6": {"Vzz_1e21_V_per_m2": 2.02, "asymmetry": 0.48}, "O1": {"Vzz_1e21_V_per_m2": 20.6, "asymmetry": 0.94, "isotope": "17O", "quadrupole_coupling_size_MHz": 12.8, "highest_NQR_line_MHz": 3.41}, "O2": {"Vzz_1e21_V_per_m2": -21.4, "asymmetry": 0.88, "isotope": "17O", "quadrupole_coupling_size_MHz": 13.2, "highest_NQR_line_MHz": 3.57}, "O3": {"Vzz_1e21_V_per_m2": -14.9, "asymmetry": 0.56, "isotope": "17O", "quadrupole_coupling_size_MHz": 9.22, "highest_NQR_line_MHz": 2.62}, "N": {"Vzz_1e21_V_per_m2": -2.23, "asymmetry": 0.97, "Vzz_axis": "at 59° to its shortest bond (to O)", "isotope": "14N", "quadrupole_coupling_size_MHz": 1.1, "highest_NQR_line_MHz": 1.09}, "H1": {"Vzz_1e21_V_per_m2": 2.93, "asymmetry": 0.08, "isotope": "2H", "quadrupole_coupling_size_MHz": 0.203, "highest_NQR_line_MHz": 0.156}, "H2": {"Vzz_1e21_V_per_m2": 2.83, "asymmetry": 0.05, "isotope": "2H", "quadrupole_coupling_size_MHz": 0.196, "highest_NQR_line_MHz": 0.149}, "H3": {"Vzz_1e21_V_per_m2": 2.89, "asymmetry": 0.04, "isotope": "2H", "quadrupole_coupling_size_MHz": 0.199, "highest_NQR_line_MHz": 0.152}, "H4": {"Vzz_1e21_V_per_m2": 2.83, "asymmetry": 0.08, "isotope": "2H", "quadrupole_coupling_size_MHz": 0.196, "highest_NQR_line_MHz": 0.151}}}, "structure": {"cell": {"a": 3.586, "b": 23.703, "c": 8.037, "beta": 110.19}, "sites": [["K", "4e", 0.1628, 0.0257, 0.2072], ["C", "4e", 0.0826, 0.7121, 0.7157], ["C", "4e", 0.1115, 0.6729, 0.8447], ["C", "4e", 0.0842, 0.1205, 0.6986], ["C", "4e", 0.1382, 0.1989, 0.9619], ["C", "4e", 0.3042, 0.1046, 0.8808], ["C", "4e", 0.3211, 0.1478, 0.008], ["O", "4e", 0.1675, 0.5961, 0.0963], ["O", "4e", 0.2827, 0.0424, 0.5811], ["O", "4e", 0.4631, 0.0567, 0.9311], ["N", "4e", 0.0649, 0.0847, 0.5569], ["H", "4e", 0.2263, 0.7528, 0.7496], ["H", "4e", 0.1614, 0.23, 0.0639], ["H", "4e", 0.2768, 0.6816, 0.9829], ["H", "4e", 0.4932, 0.1384, 0.1451]], "relaxed_in": "r²SCAN+rVV10", "starting_structure": "a measured one from the Crystallography Open Database"}, "ground_state": {"method": "r²SCAN+rVV10", "program": "dft", "energy_above_hull_meV_per_atom": 417, "magnetic_order": "none"}, "notes_on_the_results": {"notes": ["By Löwdin's projections, N's p orbital along the axis of Vzz holds 1.13 electrons, and the two across it 1.07 each on average. These counts move charge from anions to cations, so they compare only between sites with like neighbours, and to about 0.03 electron. In our tests an imbalance of under 0.2 electron followed the gradient poorly.", "Where the asymmetry is near 1, Vzz's sign and axis say little."]}, "run_times": {"this_property": ["r²SCAN+rVV10 single point with electric field gradients (60 atoms, 64 k-points): 30 s on 16 vCPUs (AMD EPYC).", "r²SCAN+rVV10 single point (60 atoms, 64 k-points): 54 s on 16 vCPUs (AMD EPYC).", "Together these used 22 vCPU-minutes."]}}